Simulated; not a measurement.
{"formula": "Zr8Rh3Cu", "space_group": "P4/mmm", "property": "plasma frequency and Fermi velocity", "method": {"name": "r²SCAN", "program": "The DFT code and BoltzTraP2 26.3.1", "known_error": "In our tests on 28 metals, its plasma frequencies missed the measured ones by 13% in the median and were mostly too high, most of all in the magnets Fe and FeSn, at 1.7 and 2.6 times the measured."}, "notes": ["BoltzTraP2 interpolated the bands from 600 irreducible k-points. The sums over the Fermi surface are at 300 K, without spin–orbit coupling. The plasma frequency is Drude's, unscreened. All electrons are taken to have one mean free path λ, which isn't calculated. Correlations that make electrons heavier are left out."], "structure": {"cell": {"a": 3.289, "c": 21.455}, "sites": [["Zr", "2g", 0, 0, 0.1714], ["Zr", "2g", 0, 0, 0.3242], ["Zr", "2h", 0.5, 0.5, 0.0764], ["Zr", "2h", 0.5, 0.5, 0.4212], ["Rh", "1a", 0, 0, 0], ["Rh", "2h", 0.5, 0.5, 0.2474], ["Cu", "1b", 0, 0, 0.5]], "relaxed_in": "r²SCAN", "starting_structure": "a calculated one, made by putting other elements into a structure from the Materials Project or the Crystallography Open Database and relaxing it with the learned potential PET-OMat"}, "values": {"plasma_frequency_eV": 3.37, "rms_fermi_velocity_1e5_m_per_s": 3.63, "resistivity_times_mean_free_path_1e-16_ohm_m2": 16.9, "lowest_plasma_frequency_eV": 2.17, "highest_plasma_frequency_eV": 3.84, "resistivity_times_mean_free_path_along_best_axis_1e-16_ohm_m2": 13.2, "resistivity_times_mean_free_path_along_worst_axis_1e-16_ohm_m2": 38.4}, "ground_state": {"method": "r²SCAN", "program": "dft", "energy_above_hull_meV_per_atom": 13, "magnetic_order": "none"}, "notes_on_the_results": {"notes": ["The plasma frequency is 3.84 eV in the ab plane and 2.17 along c, with a root mean square of 3.37. On their own k-mesh, these sums have 0.64 states per eV and atom at the Fermi level.", "The resistivity times λ is 13.2 × 10⁻¹⁶ Ω m² in the ab plane and 38.4 along c, with a harmonic mean of 16.9."]}, "run_times": {"this_property": ["r²SCAN single point with band energies (12 atoms, 196 k-points, bands at 56 k-points): 24 s on 4 vCPUs (AMD EPYC).", "r²SCAN single point with band energies, 6 runs (12 atoms, 196 k-points): from 13 s (bands at 108 k-points) to 35 s (bands at 600 k-points) on 16 vCPUs (AMD EPYC), summing to 2.6 min.", "BoltzTraP2, band interpolation and Boltzmann transport, 4 runs (12 atoms, 12 bands): from 3 s (56 irreducible k-points) to 7 s (600 irreducible k-points) on 4 vCPUs (Intel Xeon), summing to 19 s.", "Together these used 45 vCPU-minutes."]}}